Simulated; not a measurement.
{"film": "amorphous Ga–Zn oxide (Ga:Zn = 5:1)", "defect": "one F in place of an O", "series": "F atoms in place of O in amorphous Ga–Zn oxide (Ga:Zn = 5:1), from site to site", "method": "Plane-wave PAW DFT in our DFT code, at the one k-point (¼, ¼, ¼) and at the film's own fixed lattice. r²SCAN found the structures, with the middle of a smooth cutoff at 330 eV in the searches and then at 540 eV. HSE06, DD-PBE0 and HISS are single points at those structures, at 510 eV. DD-PBE0 has 1/ε∞ = 0.309 of exact exchange, by the film's calculated ε∞, and HISS is a double range-separated hybrid. An even number of electrons was relaxed without spin, and then tested for a lower magnetic state in r²SCAN, but not in the hybrids. \"HSE06, relaxed\" is no single point, but has each structure converged again in HSE06. At each charge DFT relaxed starting structures about the site. Where a first round of those gave a form of the wanted sort, with an even number of electrons, a learned potential proposed more. The lowest form of that sort was taken, which needn't be the lowest in the cell. Where hops were searched, it then settled, step by step, into any lower minimum that it reaches with its charge kept, either over less than 0.2 eV or, if that minimum is no hop away, by a way no higher than its lowest hop. The film wasn't annealed about it. At +1 it's the ion F⁻ at the chosen O's site, or within 2.5 Å of it. At −1, r²SCAN searched for a form that traps two further electrons on metals, of which one lies within 4.2 Å of that site or of the ion. Where there is none, or the level (+1/−1) lies over the conduction edge, it's a shallow donor as far as this search shows, and any such trap is at most metastable. Its starts had the ion at or beside its site, so that form and level are for an ion that has had no time to diffuse away. Parting into a neutral vacancy and a distant ion is often lower, and is estimated apart, where both were calculated. That adds the vacancy's formation energy to that of the added ion that is its cell's lowest in r²SCAN, with no interaction or barrier. Charge 0 wasn't searched, since all three traps of one electron that we tested gave it to the band in a larger cell. A formation energy has the Fermi level at the same method's conduction edge, counts F from ½F₂ and O from ½O₂ at rest, and has Kumagai and Oba's correction for a charge's images. A level (q/q′) is the Fermi level at which those charges' lowest forms tie. Unless they say otherwise, levels are counted from the same method's conduction edge in the perfect cell, with its atoms at rest, so a positive one is in the band. The valence edge is that cell's highest filled level, and a level under it means that the holes would rather be in the band. Two charges' forms may lie at different places, and what is calculated from both then includes the energy of that move. The edges are from a 2×2×2 mesh through Γ. Electrons that spread over more than a quarter of the atoms are the band's, and give no value. Atoms' charges and spins, lengths and harmonic wavenumbers are r²SCAN's, the last with all but the defect's own atoms held. A free energy adds the ideal gases, those atoms' modes and an O₂'s spin states, less the chosen O's three modes for each O of the film that those atoms include or replace, and no other change in the film's vibrations or edges. To see whether the glass itself had relaxed, each of r²SCAN's forms was undone and relaxed, which can miss a gain. A form one hop away wasn't, and may include one. It's the end of a hop that was recorded, and others may end lower. In, Ga and Zn count as bonded to O, F or N within 2.65, 2.35 and 2.5 Å, and to Cl within 0.35 more. Two anions are bonded within 2.1 Å, or 2.3 with Cl. A metal's count of O leaves out an added O₂. Its bond to O is broken or made if it passes that length by 0.15 Å on both sides. Coordinates are in Å from the middle of the defect's anions, or from the O that has most of a lone hole, as are a form's distances to the chosen site and to other forms. The film's change leaves out any atom that is added or taken out, with its bonds.", "film's_making": "The film is modelled by 8 cubic, periodic and stoichiometric cells of 174 atoms, with no surface and no hydrogen of their own. A learned potential cooled each from a melt, at 10 K/ps from 1,900 to 700 K, at no pressure. r²SCAN relaxed the cells to zero pressure, though a cube keeps a shear stress of about 1 GPa, and aged them: it put a vacancy (neutral, and +2) or a proton at each O, or a hydride beside each metal atom, relaxed, undid that and relaxed again, and kept any form that was over 0.04 eV lower with no O–O or metal–metal bond. A wider search can still find lower ones. A sputtered or ALD film isn't made so, and its structure may differ.", "known_errors": "At 30 sites of ten such defects in three compositions, r²SCAN's search was repeated with up to twice the starts and other random shakes. Of their 55 forms, 51 kept their energy within 0.05 eV. The other four differed by 0.3 to 0.5 eV (20 to 35% of r²SCAN's mean gap), two each way, so a search can miss a lower form. The two that fell were among the five traps beside F or Cl, so the level (+1/−1) may well be too high, there by 0.15 eV. In cells four times as large, relaxed again in r²SCAN at the lower cutoff and with no new search, 55 formation energies moved by 0.13 eV, and 39 levels by 0.12 (root mean squares; both about 9% of that gap). Those of charged added O, of two holes and of two trapped electrons moved by up to 0.5. At the same structures, 16 r²SCAN levels differed in VASP by 0.04 eV, and 47 formation energies by 0.08 (root mean squares; 3 and 6% of that gap). From each method's conduction edge, 27 two-electron levels of added O, and of N, F or Cl in an O's place, lay on average 0.60 eV higher in r²SCAN than in the RPA with G₀W₀'s edge, and 0.42 higher in HSE06 (20 and 14% of G₀W₀'s gap). DD-PBE0's and HISS's differed from the RPA's by 2 and 4% of it (root mean squares).", "lab_check": "No energy or level of this defect in an amorphous film was compared with a measurement, so those and their trends with composition are unchecked. In crystals, the enthalpies of making ZnF₂ and GaF₃ from their metals' oxides and F₂, with O₂ given off, were compared with measured ones, at 298 K and with r²SCAN's harmonic modes. HSE06's were 2.5% off (0.05 eV for each F; a root mean square), within our bar of 0.2 eV, r²SCAN's and DD-PBE0's 3%, and HISS's 6%. In crystalline In₂O₃ and ZnO, r²SCAN's search found no form that traps further electrons. That agrees with measured films of In₂O₃ and (Mg,Zn)O, in which F is a shallow donor, though most of their F gives no carrier. HSE06's gap of amorphous InGaZnO₄ is 21% under measured ones, and DD-PBE0's and HISS's are 8 to 9% over.", "cell": {"atoms": "Ga60 Zn12 O102", "side_Å": 12.77, "film's_density_g/cm³": 5.2}, "site": "cell 1, site 136 (Ga3), an O that was chosen at random, apart from its cell's others", "that_O_in_the_perfect_film": {"its_metals_(and_how_many_O_each_has)": "Ga at 1.83 Å (4 O), Ga at 1.86 Å (4 O), Ga at 1.93 Å (5 O)", "Bader_charge_e": -1.3, "electron's_potential_energy_over_the_mean_at_O_eV": -0.29, "atoms_within_3.5_Å_of_it_xyz": "O 0.00 0.00 0.00; Ga -1.16 1.40 0.20; Ga 1.69 0.25 -0.74; Ga -0.45 -1.74 0.70; O 1.21 -1.84 1.67; O -0.35 2.15 1.75; O 0.24 -2.68 -0.77; O 2.61 0.77 0.89; O -2.37 -1.68 -0.19; O 0.16 0.28 -2.89; O -1.75 -0.53 2.38; O 1.90 1.79 -1.79; O -2.94 1.07 0.57; O -1.40 2.67 -1.03; Ga 1.64 1.92 2.01; O 2.95 -0.80 -1.50; Zn -1.37 -2.53 -1.83; Ga -0.87 0.95 3.20; O 0.99 0.61 3.28"}, "cell's_gap_eV": {"r²SCAN": 2.16, "HSE06": 3.38, "DD-PBE0": 4.69, "HISS": 4.34, "HSE06, relaxed": 3.43}, "calculated_static_permittivity_in_the_correction": 11.0, "charges": [{"charge": "+1", "starting_structures": "23", "it_is": "a fluoride ion", "its_anions": [{"atom": "F", "its_metals_(and_how_many_O_each_has)": "Ga at 1.94 Å (3 O), Ga at 1.95 Å (3 O), Ga at 2.32 Å (4 O)", "Bader_charge_e": -0.78}], "from_the_chosen_site_Å": 0.18, "film's_change": {"furthest_move": "Zn by 0.96 Å", "move_over_0.5_Å": "1 Zn and 1 O", "bonds_broken": "2 Zn–O", "bonds_made": "1 Ga–O and 1 Zn–O"}, "atoms_within_3.5_Å_xyz": "F 0.00 0.00 0.00; Ga -1.28 1.41 0.33; Ga 1.83 0.31 -0.62; Ga -0.62 -2.04 0.90; O -0.38 1.99 1.83; O 0.10 0.24 -2.74; O -2.25 -1.67 -0.03; O 1.00 -1.85 1.88; O 2.54 0.67 1.07; O 1.82 1.81 -1.66; O 0.48 -3.06 -0.21; O -1.41 2.59 -0.97; O -1.82 -0.61 2.51; O -3.02 0.98 0.66; Ga 1.59 1.86 2.20; O 2.89 -0.85 -1.42", "its_own_atoms'_wavenumbers_cm⁻¹": [407, 303, 231], "formation_energy_eV": {"r²SCAN": 0.36, "HSE06": 0.66, "DD-PBE0": 1.19, "HISS": 1.07, "HSE06, relaxed": 0.68}, "of_which_the_images'_correction_in_r²SCAN_eV": 0.13, "to_add_for_a_free_energy_eV": {"against": "1 bar of F₂ and 0.2 bar of O₂"}}, {"charge": "−1", "starting_structures": "40, of which 21 shared their charge with a band, or had no bond to hold it", "it_is": "a fluoride ion, with two electrons trapped near it", "its_anions": [{"atom": "F", "its_metals_(and_how_many_O_each_has)": "Ga at 1.99 Å (4 O), Ga at 2.02 Å (3 O)", "Bader_charge_e": -0.81}], "trapped_electrons": {"of_the_highest_filled_level": "Ga with 3 O has 21% (and gains 0.68 e), Ga with 3 O has 18% (and gains 0.51 e)", "closest_of_those_metals": "Ga–Ga at 2.47 Å, against 3.22 in the perfect film"}, "from_the_chosen_site_Å": 1.92, "film's_change": {"furthest_move": "O by 1.18 Å", "move_over_0.5_Å": "3 O, 1 Zn and 2 Ga", "bonds_broken": "2 Ga–O and 1 Zn–O", "bonds_made": "3 Ga–O and 1 Zn–O"}, "atoms_within_3.5_Å_xyz": "F 0.00 0.00 0.00; Ga -0.35 -0.75 1.81; Ga 1.08 1.70 0.11; O 0.67 -2.15 1.09; O -2.20 -0.40 1.18; Zn -2.18 -1.07 -0.74; O 0.33 1.89 -1.75; O 2.66 0.70 -0.15; O -1.30 -0.57 -2.41; Zn 1.53 -2.32 -0.52; Ga -1.24 1.27 -2.39; O 1.20 -0.36 2.86; Ga -0.81 2.77 1.28; O -2.50 1.92 -1.17", "its_own_atoms'_wavenumbers_cm⁻¹": [399, 248, 244], "trapped_electrons'_Kohn–Sham_level_from_the_conduction_edge_eV": {"r²SCAN": -1.46, "HSE06": -2.26, "DD-PBE0": -3.44, "HISS": -2.97, "HSE06, relaxed": -2.28}, "formation_energy_eV": {"r²SCAN": 1.2, "HSE06": 0.97, "DD-PBE0": 0.45, "HISS": 0.68, "HSE06, relaxed": 0.95}, "of_which_the_images'_correction_in_r²SCAN_eV": 0.08, "to_add_for_a_free_energy_eV": {"against": "1 bar of F₂ and 0.2 bar of O₂"}}], "between_the_charges'_forms_in_r²SCAN_Å": {"+1 and −1": 1.9}, "levels_from_the_conduction_edge_eV": {"(+1/−1)": {"r²SCAN": 0.42, "HSE06": 0.16, "DD-PBE0": -0.37, "HISS": -0.2, "HSE06, relaxed": 0.14}}, "stablest_of_these_charges_at_the_conduction_edge,_before_any_hop": {"r²SCAN": "+1", "HSE06": "+1", "DD-PBE0": "−1", "HISS": "−1", "HSE06, relaxed": "+1"}, "those_methods_agree_on_it": false, "formation_energy_of_this_site's_bare_vacancy,_before_any_settling_elsewhere,_by_charge_eV": {"+2": {"r²SCAN": 5.91, "HSE06": 6.26, "DD-PBE0": 7.45, "HISS": 7.46, "HSE06, relaxed": 6.3}, "0": {"r²SCAN": 4.19, "HSE06": 4.04, "DD-PBE0": 4.21, "HISS": 4.58, "HSE06, relaxed": 4.04}}, "energy_of_filling_it_from_½F₂,_with_electrons_at_the_conduction_edge_eV": {"from charge 0 to +1": {"r²SCAN": -3.83, "HSE06": -3.39, "DD-PBE0": -3.03, "HISS": -3.51, "HSE06, relaxed": -3.36}, "from charge +2 to +1": {"r²SCAN": -5.55, "HSE06": -5.6, "DD-PBE0": -6.26, "HISS": -6.39, "HSE06, relaxed": -5.62}}, "if_it_parts_into_that_vacancy_and_a_distant_ion": {"added_ions_compared_in_this_cell": 2, "formation_energy_of_the_lowest_at_−1_eV": {"r²SCAN": -3.5, "HSE06": -3.55, "DD-PBE0": -4.19, "HISS": -4.3, "HSE06, relaxed": -3.58}, "its_sum_with_the_neutral_vacancy's_eV": {"r²SCAN": 0.69, "HSE06": 0.49, "DD-PBE0": 0.02, "HISS": 0.28, "HSE06, relaxed": 0.47}, "that_sum_over_the_searched_form_at_−1_eV": {"r²SCAN": -0.51, "HSE06": -0.48, "DD-PBE0": -0.42, "HISS": -0.4, "HSE06, relaxed": -0.49}, "level_(+1/−1)_with_that_sum,_from_the_conduction_edge_eV": {"r²SCAN": 0.16, "HSE06": -0.08, "DD-PBE0": -0.58, "HISS": -0.4, "HSE06, relaxed": -0.11}}, "repeats": [{"method": "Exact exchange with RPA correlation in our DFT code, on r²SCAN's orbitals, with a screening cutoff of 200 eV and at the same k-point and structures. The program warns of so coarse a mesh, but in one InGaZnO₄ cell a 2×2×2 one moved a level and two barriers of vacancies or H by under 0.01 eV (about 1% of a barrier). The gap and the edge are G₀W₀'s, on r²SCAN, with a 2×2×2 mesh and a screening cutoff of 100 eV, and the images' correction is r²SCAN's.", "cell's_gap_eV": 4.15, "level_(+1/−1)_from_the_conduction_edge_eV": -0.29}], "notes": ["At charge −1 the ion lies 1.9 Å from its site, so that form may be better seen as an added ion near a neutral vacancy.", "In r²SCAN, HSE06 and relaxed HSE06 it's a shallow donor here, unless the ion can leave its site behind, and this form at −1 is at most metastable."], "note_on_the_runs": "A run of rough relaxations has up to four, with the time of all and the steps of the longest.", "run_times": ["rough r²SCAN relaxations of a search, in our DFT code, 28 runs (174 atoms): 63 to 2,125 s each on 4 vCPUs (AMD EPYC, Intel Xeon).", "relaxations with a learned potential, and not DFT (174 atoms): 6 s on one shared H100.", "r²SCAN relaxation and single point, in our DFT code, 5 runs (174 atoms): 204 to 516 s each on 8 vCPUs (AMD EPYC, Intel Xeon).", "single points in HSE06, DD-PBE0, HISS, with the search for lower states, in our DFT code, 3 runs (174 atoms): 39 to 43 s each on one H100.", "HSE06 relaxation and single point, in our DFT code, 3 runs (174 atoms): 22 to 30 s each on one H100.", "r²SCAN force constants by finite differences, in our DFT code, 3 runs (174 atoms): 180 to 758 s each on 8 vCPUs (AMD EPYC, Intel Xeon).", "the molecule F₂ in each method, with its modes, in our DFT code (2 atoms): 155 s on 8 vCPUs (AMD EPYC).", "the molecule O₂ in each method, in our DFT code (2 atoms): 44 s on one H200.", "single point with r²SCAN, then GW, in our DFT code (174 atoms): 41 s on one H100.", "single point with r²SCAN, then the RPA, in our DFT code, 2 runs (174 atoms): 88 to 90 s each on one H100.", "single points in r²SCAN, HSE06, DD-PBE0, HISS, with the search for lower states, in our DFT code (174 atoms): 123 s on one H100.", "single points in HSE06, with the search for lower states, in our DFT code (174 atoms): 44 s on one H100."]}